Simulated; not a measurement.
{"formula": "BaIr2GaP", "space_group": "I4mm", "property": "electric field gradients and quadrupole couplings", "method": {"name": "r²SCAN", "program": "dft", "known_error": "These runs use's own PAW data, which differ from the ground state's."}, "notes": ["The gradients are for atoms at rest. Vzz is the tensor's principal value of largest size. A coupling is the size of eQVzz/h, for the isotope's tabulated quadrupole moment Q (Stone, IAEA, INDC(NDS)-0833, 2021).", "Spin–orbit coupling is left out, which can move the gradients at and beside Ir. In our tests it moved some heavy elements' by next to nothing, and Bi's in Bi₂Se₃ by over half."], "caution": "Some of these results are doubtful; see the notes after them.", "structure": {"cell": {"a": 4.1, "c": 12.338}, "sites": [["Ba", "2a", 0, 0, 0], ["Ir", "4b", 0, 0.5, 0.232], ["Ga", "2a", 0, 0, 0.3464], ["P", "2a", 0, 0, 0.6453]], "relaxed_in": "r²SCAN", "starting_structure": "a calculated one from the Open Quantum Materials Database"}, "values": {"sites": {"Ba": {"Vzz_1e21_V_per_m2": -12.8, "asymmetry": 0.0, "isotope": "137Ba", "quadrupole_coupling_size_MHz": 73.3, "highest_NQR_line_MHz": 36.6}, "Ir": {"Vzz_1e21_V_per_m2": 14.4, "asymmetry": 0.51, "Vzz_axis": "along c", "isotope": "191Ir", "quadrupole_coupling_size_MHz": 283, "highest_NQR_line_MHz": 148}, "Ga": {"Vzz_1e21_V_per_m2": 2.28, "asymmetry": 0.0, "isotope": "69Ga", "quadrupole_coupling_size_MHz": 9.43, "highest_NQR_line_MHz": 4.71}, "P": {"Vzz_1e21_V_per_m2": -0.66, "asymmetry": 0.0}}}, "ground_state": {"method": "r²SCAN", "program": "dft", "energy_above_hull_meV_per_atom": 0, "magnetic_order": "none"}, "notes_on_the_results": {"notes": ["By Löwdin's projections in the DFT code, Ir's d orbitals hold 8.09 electrons, and dxy + dx²−y² − (dxz + dyz)/2 − dz² is −0.25, with z along the axis of Vzz. These counts move charge from anions to cations, so they compare only between sites with like neighbours, and to about 0.03 electron. A positive imbalance makes Vzz more positive, but uneven p orbitals, which aren't counted, often outweigh it.", "The gradient at Ir is less sure than the known error says.", "At Ba, Ga and P, a coarser mesh of k-points may change the gradient by up to a quarter, or by 0.04 × 10²¹ V/m² where it is small."]}, "run_times": {"this_property": ["r²SCAN single point with electric field gradients (5 atoms, 4,000 k-points): 26 s on 4 vCPUs (Intel Xeon).", "r²SCAN single point with electric field gradients on a coarser k-mesh as a check (5 atoms, 1,944 k-points): 33 s on 4 vCPUs (Intel Xeon).", "r²SCAN single point (5 atoms, 864 k-points): 19 s on 4 vCPUs (AMD EPYC).", "Together these used 5.2 vCPU-minutes."]}}